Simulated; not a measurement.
{"formula": "Mg3WN3", "space_group": "Cmcm", "property": "Seebeck coefficient against doping and temperature", "of": {"carriers": "electrons"}, "method": {"name": "Boltzmann equation at a constant relaxation time, on HSE06's bands with spin–orbit coupling, as our own script fitted them to its levels and r²SCAN's", "program": "The DFT code and BoltzTraP2 26.3.1", "known_error": "In our tests on five undoped semimetals at 300 K, it had the wrong sign in two, and missed the measured coefficients by 8 to 79 μV/K, while it gave another, Fe₂VAl, a false gap of about 1 eV. In later tests with the DFT code on ScAs and WSi₂, whose bands overlap by over 1 eV, it had the right signs, and missed their small coefficients by up to 7 μV/K. Our only test on a doped crystal whose bands overlap by over 0.1 eV in r²SCAN was Cu₃SbSe₄, which is really a semiconductor, and there it missed measured coefficients by up to 370 μV/K."}, "notes": ["BoltzTraP2 interpolated the bands from 631 k-points that symmetry leaves distinct, and misses further points near the edges by about 13 meV.", "Each mass is that of one parabolic band with as many electrons and the same conductivity or Seebeck coefficient. Those are of the electrons alone, and count the undoped crystal's own among them. The Seebeck mass is null where no such band was found.", "While one sign of carrier conducts, the coefficient depends on how the relaxation time changes with energy, and not on its length. The second set of values has scattering in proportion to the density of states, which in doped crystals missed measurements by more, nearly always falling short, and sometimes had the wrong sign. Among undoped semimetals it had the measured sign in CoSi, NbP, NbAs, TaAs and ScAs, but on r²SCAN's bands not in Fe₂VAl.", "Doping only moves the Fermi level in the static crystal's bands, which is crude at 10²¹ per cm³. Phonon drag and polarons are left out, and whether the crystal can be so doped or so heated isn't calculated."], "caution": "Some of these results are doubtful; see the notes after them.", "values": {"seebeck_coefficient_microvolt_per_K": null}, "structure": {"cell": {"a": 8.422, "b": 8.61, "c": 4.433}, "sites": [["Mg", "4c", 0, 0.1101, 0.25], ["Mg", "8g", 0.2496, 0.3731, 0.25], ["W", "4c", 0, 0.6295, 0.25], ["N", "4c", 0, 0.8576, 0.25], ["N", "8g", 0.2314, 0.6203, 0.25]], "relaxed_in": "r²SCAN", "starting_structure": "a guess, made by putting other elements into a known structure and scaling its cell"}, "ground_state": {"method": "r²SCAN", "program": "dft", "energy_above_hull_meV_per_atom": 189, "magnetic_order": "none"}, "notes_on_the_results": {"notes": ["The interpolation misses further points near the edges by about 13 meV, which is more than our check allows. So the figures are only a guide, and aren't counted as this crystal's values.", "The bands are r²SCAN's, corrected by a fit to HSE06's own levels at 42 k-points. Near the edges the fit misses a point that is left out of it by about 4 meV, on average.", "The bands have an overlap of 0.40 eV, against an overlap of 0.35 eV in r²SCAN with spin–orbit coupling. A narrow gap or an overlap can change much with the method, and these results with it. HSE06 was made self-consistent on a thin k-mesh, which can widen a narrow gap by about 0.05 eV.", "Within 0.3 eV of their bottom, the conduction bands have minima at the zone-boundary point k = (0, 0, 0.5) (one valley). Here k is in the reciprocal axes of the conventional cell. Valleys with a barrier of under 15 meV between them count as one.", "If the real crystal has a gap, even HSE06 may leave it too narrow or closed, since the structure was relaxed without one, which can move the bonds that set it.", "The undoped crystal's own electrons and holes change the coefficient by 10 μV/K or more up to 10²⁰ per cm³ at 300 K, up to 10²⁰ at 600 K and up to 10²⁰ at 900 K, and the second set's often at heavier doping and lower temperature too. Those values, of which some even have their sign reversed, hang on the overlap, and on giving electrons and holes the same relaxation time.", "The undoped values hang on the overlap, and the coefficient above all on the assumption that electrons and holes have the same relaxation time.", "The values without an axis are for grains of all orientations side by side. It can conduct under 5% as well along a and along b as it does at best, so the coefficient there is of little use, and a few carriers of the other sign can set it.", "The highest power factor is sought among the dopings of 10¹⁷ to 10²¹ per cm³ that give the coefficient the carriers' own sign, and leave the Fermi level within 0.5 eV of the overlap. At 300, 600 and 900 K its coefficient is under 100 μV/K in size, so the carriers' own conduction of heat would leave a poor thermoelectric.", "The remaining notes are on the crystal's structure and ground state.", "The crystal's relaxation moved far from the starting structure.", "The ground state's bands, in r²SCAN, touch or overlap only slightly, and that functional can close a real gap."]}, "run_times": {"this_property": ["r²SCAN+SOC single point with band energies, 10 runs (14 atoms, 300 k-points): from 17 s (bands at 12 k-points) to 35 s (bands at 84 k-points) on 16 vCPUs (AMD EPYC), summing to 4.4 min.", "Gaussian-process model of a hybrid's correction to the bands, 3 runs: 1 to 2 s each on 4 vCPUs (AMD EPYC), summing to 5 s.", "HSE06+SOC single point with band energies, 2 runs (14 atoms, 36 k-points, light settings): 75 s (bands at 12 k-points) and 82 s (bands at 18 k-points) on 16 vCPUs (AMD EPYC).", "BoltzTraP2, band interpolation and Boltzmann transport (14 atoms, 6 bands, 631 irreducible k-points): 17 s on 4 vCPUs (AMD EPYC).", "BoltzTraP2, band interpolation and search for valleys (14 atoms, 6 bands, 631 irreducible k-points): 24 s on 4 vCPUs (AMD EPYC).", "Together these used 1.9 vCPU-hours."]}}